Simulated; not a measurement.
{"formula": "BaPd5P3", "space_group": "Cmcm", "property": "orbital make-up of the electronic states", "method": {"name": "r²SCAN, with Löwdin's projections of the states", "program": "our DFT code", "known_error": "In our tests on 61 crystals, our DFT code and VASP agreed within 0.05 eV on a centre and 1 point on a share nine times in ten, but another choice of orbitals often changes a share by 10 to 60% of itself, and typically moves a centre by 0.1 eV, or by 0.3 for an early metal's d and 0.7 for a metal's p."}, "notes": ["Our DFT code projects the states on free atoms' orbitals, made orthogonal by Löwdin's method, and our own script averages over energy, so counts and shares are approximate.", "A shell's centre is the mean energy of the middle 80% of its filled states, over all its element's atoms, and its marks are the means around their 10% and 90% points. Its count includes its share of the bonds, so a formally empty shell has one too.", "Energies are from the Fermi level, and states are counted down to −12 eV, or −17 for Ba 5p and P 3p. A shell may have gaps between its marks, so its centre is a mean and needn't be a level. Weight in a distant band can pull a mark far out, and the centre too.", "Densities of states are of both spins, and are converged to about 5%, except beside narrow peaks and in dips. Those at the Fermi level are averaged over about 0.1 eV, so beside a steep edge they take in its tail.", "The rest of the states lies in shells that aren't named, such as most elements' outer s, or in no orbital, as between the atoms. Most metals' empty p shells aren't projected on, so their neighbours' counts and shares take in part of that weight.", "The empty d shell of Ba is projected on for the shares, and not for the counts.", "The d shell of Ba is wide enough to take in part of the neighbours' states, so its weight at the Fermi level can be too high.", "These states are calculated without spin–orbit coupling, which would split Ba 5p."], "values": {"filled_shells": {"Ba 5p": {"electrons_per_atom": 6.0, "centre_eV": -13.63, "lower_mark_eV": -14.1, "upper_mark_eV": -12.3}, "Pd 4d": {"electrons_per_atom": 9.2, "centre_eV": -3.6, "lower_mark_eV": -5.9, "upper_mark_eV": -1.7}, "P 3p": {"electrons_per_atom": 3.7, "centre_eV": -4.34, "lower_mark_eV": -6.7, "upper_mark_eV": -0.8}}, "states_at_the_fermi_level_per_eV_per_atom": 0.4, "mean_states_per_eV_per_atom_in_ranges_from_the_fermi_level": {"−1.5 to 0 eV": 0.44, "−0.3 to 0 eV": 0.45, "0 to 0.3 eV": 0.43, "0 to 1.5 eV": 0.39}, "shares_at_the_fermi_level_percent": {"Pd 4d": 44, "P 3p": 39, "Ba 5d": 7, "the rest": 10}, "states_at_the_fermi_level_per_eV_per_atom_of_its_element": {"Ba 5d": 0.27, "Pd 4d": 0.32, "P 3p": 0.47}}, "structure": {"cell": {"a": 3.879, "b": 12.718, "c": 12.762}, "sites": [["Ba", "4c", 0, 0.1497, 0.25], ["Pd", "4a", 0, 0, 0], ["Pd", "8f", 0, 0.209, 0.5725], ["Pd", "8f", 0, 0.437, 0.1456], ["P", "4c", 0, 0.8734, 0.25], ["P", "8f", 0, 0.3863, 0.5365]], "relaxed_in": "r²SCAN", "starting_structure": "a calculated one from the Alexandria database"}, "ground_state": {"method": "r²SCAN", "program": "our DFT code", "energy_above_hull_meV_per_atom": 3, "magnetic_order": "none"}, "notes_on_the_results": {"notes": ["Within 1.5 eV of the Fermi level the density of states, per eV and atom and averaged over about 0.1 eV, is highest (0.62) at the lower end of that range. Within 1.5 eV of the Fermi level it is lowest (0.30) at −0.50 eV."]}, "run_times": {"this_property": ["Our DFT code, r²SCAN single point with density of states, 2 runs (18 atoms, 300 k-points, 1,944-point k-mesh for the density of states): 81 s to 2.0 min each on 16 vCPUs (AMD EPYC).", "Of these, the runs added for the analysis of the shells (methods run: r²SCAN) used 22 vCPU-minutes.", "Of these, the runs added for the analysis of the Fermi level (methods run: r²SCAN) used 32 vCPU-minutes.", "A calculation may also rest on runs that weren't added for it."]}}